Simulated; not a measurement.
{"formula": "MnPd4Au4", "space_group": "I4/mmm", "property": "optical response and colour of a metal", "method": {"name": "r²SCAN", "program": "dft", "known_error": "In our tests on 21 metals, its reflectance near 633 nm missed the measured one by 4 percentage points in the median, but by 19 to 28 in copper, TiN and AuAl₂, and in an earlier test by 38 in VN."}, "notes": ["The spectrum is that of independent particles, without local fields or spin–orbit coupling. The free electrons' damping isn't calculated, but taken as 0.1 eV. The transitions between bands are smeared by 0.1 eV, and their lifetimes, which would smooth peaks and dips, are left out.", "A reflectance is a flat surface's at normal incidence, and the colour is that of its mirror reflection in daylight. They and ε are means over polarisations. The film is free-standing and has that mean ε, and the sunlight is AM1.5G. The sphere is far smaller than the wavelength, and a value for a range is a mean over photon energy.", "r²SCAN puts the filled d bands of Au too high, so any transitions from them begin too low, in a true metal by some tenths of an eV. These are the figures of the magnetic order that is given, and can change much with that order. The plasma energy and colour can be far off if the moments are false.", "The lowest plasmon is taken as the first energy at which ε₁ rises through zero with an ε₂ under 2, or under 5 if that zero is sharp. The strongest peak of energy loss can lie far higher. Over 8 eV ε₁ often grazes zero, so the plasmon can be many eV wide, and another zero could have counted. Its energy hasn't been tested against measurement.", "The remaining notes are on the crystal's structure and ground state.", "r²SCAN can give a metal moments that are too large, or that the real one lacks, and can choose the wrong order."], "values": {"unscreened_plasma_energy_of_free_electrons_eV": 6.37, "polarisation_of_plasmon_and_onset": "none, as they are those of the mean ε", "lowest_plasmon_eV": 22.64, "interband_onset_eV": null, "reflectance_percent": {"450 nm": 54, "550 nm": 55, "633 nm": 58, "650 nm": 58}, "permittivity_at_633_nm": {"ε1": -5.1, "ε2": 17}, "interband_ε2": {"0.5 eV": 25, "0.75 eV": 16, "1 eV": 23, "1.25 eV": 23, "1.5 eV": 20, "2 eV": 16, "3 eV": 12, "5 eV": 4.8}, "plasmonic_quality_−ε1/ε2_at_633_nm": 0.3, "colour_CIELAB": {"L*": 79, "a*": 1, "b*": 2, "C*": 2}, "sunlight_absorbed_by_an_opaque_piece_percent": 36, "daylight_through_a_10_nm_film_percent": 27, "width_of_hyperbolic_range_eV": 0.0, "absorption_of_a_small_sphere_in_water_um2_per_um3": {"400 to 700 nm": 18, "700 to 1350 nm": 5.6}, "mean_interband_ε2_from_800_to_2500_nm": 21}, "structure": {"cell": {"a": 8.529, "c": 3.963}, "sites": [["Mn", "2a", 0, 0, 0], ["Pd", "8h", 0.3366, 0.3366, 0], ["Au", "8i", 0.3268, 0, 0]], "relaxed_in": "r²SCAN", "starting_structure": "a calculated one from the Alexandria database"}, "ground_state": {"method": "r²SCAN", "program": "dft", "energy_above_hull_meV_per_atom": 4, "magnetic_order": "ferromagnetic"}, "notes_on_the_results": {"notes": ["The mean ε₁ first rises through zero at 7.20 eV, but with an ε₂ of 3.3 that is too damped to count as a plasmon. With such a loss a zero counts only if its width is under a fifth of its energy, and this one's width is 6.73 eV. The lowest zero that is sharp, or has little loss, is the plasmon at 22.64 eV.", "Up to 8 eV, the mean ε₂ of the transitions between bands has a local peak of 24 at 1.2 eV. It is already over 1 at 0.3 eV, the lowest energy that is looked at, so no onset is given. A clear window, in which it stays under 1 just above the plasmon, is looked for only where the plasmon lies under 5 eV.", "At 633 nm, depending on the polarisation, it reflects 57% across c and 59% along c, a contrast of 2 points.", "The absorption of a small sphere of it in water has no strong, clear peak between 0.5 and 5 eV, but rises to 92 μm² per μm³ by 5 eV. The sphere's plasmon needs ε₁ near −3.5 and a small ε₂.", "From 7.08 eV to 7.39 eV, ε₁ is negative for one polarisation and positive for another. But to count as hyperbolic it has to be larger in size than ε₂ in both, and no such range is 0.05 eV wide. Within that stretch it comes nearest at 7.27 eV, where ε is 0.20 + 3.3i across c and −0.18 + 3.1i along c."]}, "run_times": {"this_property": ["r²SCAN single point with independent-particle optics (9 atoms, 648 k-points, 155 bands, k·p interpolation between the k-points, spin-polarised): 4.8 min on 4 vCPUs (AMD EPYC)."]}}